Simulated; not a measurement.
{"formula": "MgHg2Se2S", "space_group": "Cmc2_1", "property": "dielectric response", "method": {"name": "r²SCAN perturbation theory for the field, and r²SCAN+rVV10 finite displacements for the vibrations, at 0 K", "program": "dft", "known_error": "In our tests against measurements, in r²SCAN, electronic permittivities of main-group and closed-shell compounds were typically 4% too high (65 crystals), and static ones under 20 were 4% off (85, mostly measured at room temperature)."}, "notes": ["In our tests on crystals that have gaps under 1.5 eV and no Pb or Bi, the electronic permittivity was up to 40% off.", "The indices and the reflectance, at normal incidence, hold well below the gap and above the vibrations, and the polarisability is by Clausius and Mossotti's relation. A single permittivity is a mean over directions, and the single index and the reflectance follow from the mean electronic permittivity. The principal indices are listed lowest first, and the birefringence is their spread.", "Tensors have x along a and y in the plane of a and b, and a Born tensor is that of the atom at its site's listed position, with a row for each direction of the field.", "The listed frequencies are harmonic, at Γ and transverse, with each degenerate set given once. Stability away from Γ wasn't calculated.", "The static permittivity is for a cell that keeps its shape, so it leaves out any part from a piezoelectric strain.", "The values leave out spin–orbit coupling.", "The remaining notes are on the crystal's structure and ground state.", "Without spin–orbit coupling, a narrow gap in r²SCAN+rVV10 of a compound of Sb, Te, Hg or Tl can be too wide as well as too narrow."], "caution": "Some of these results are doubtful; see the notes after them.", "structure": {"cell": {"a": 12.689, "b": 7.304, "c": 6.915}, "sites": [["Mg", "4a", 0, 0.1529, 0], ["Hg", "8b", 0.1619, 0.3232, 0.4789], ["Se", "8b", 0.1591, 0.3288, 0.8652], ["S", "4a", 0, 0.1498, 0.3524]], "relaxed_in": "r²SCAN+rVV10", "starting_structure": "a calculated one from the Alexandria database"}, "values": {"static_permittivity": 14.1, "electronic_permittivity": 7.25, "ionic_permittivity": 6.88, "refractive_index": 2.69, "principal_refractive_indices": [2.69, 2.69, 2.696], "birefringence": 0.006, "reflectance_below_the_gap": 0.21, "electronic_polarisability_Å3_per_formula_unit": 25.8, "static_permittivity_tensor": [[13.1, 0, 0], [0, 13.5, 0], [0, 0, 15.7]], "electronic_permittivity_tensor": [[7.27, 0, 0], [0, 7.24, 0], [0, 0, 7.24]], "born_charges_e": [{"site": "Mg", "mean": 1.97, "tensor": [[2.02, 0, 0], [0, 1.99, 0.27], [0, -0.36, 1.9]]}, {"site": "Hg", "mean": 2.63, "tensor": [[2.57, 0.25, 0.21], [-0.34, 2.58, 0.08], [-0.31, -0.18, 2.75]]}, {"site": "Se", "mean": -2.33, "tensor": [[-2.21, -0.1, 0], [0.14, -2.31, 0], [-0.01, -0.06, -2.47]]}, {"site": "S", "mean": -2.58, "tensor": [[-2.75, 0, 0], [0, -2.53, -0.17], [0, -0.06, -2.46]]}], "infrared_active_frequencies_cm-1": [21, 27, 41, 42, 45, 54, 82, 114, 114, 128, 151, 154, 155, 172, 172, 173, 194, 225, 232, 244, 270, 300, 333, 337, 362], "permittivity_that_each_adds": [0.06, 0.0, 0.51, 0.39, 0.41, 0.14, 1.26, 0.7, 0.55, 0.12, 0.56, 0.27, 0.5, 0.01, 0.03, 0.04, 0.0, 0.07, 0.0, 0.36, 0.33, 0.13, 0.28, 0.02, 0.17], "other_optical_frequencies_cm-1": [22, 30, 50, 120, 160, 166, 236, 272], "highest_polar_longitudinal_frequency_cm-1": 377}, "ground_state": {"method": "r²SCAN+rVV10", "program": "dft", "energy_above_hull_meV_per_atom": 85, "magnetic_order": "none"}, "notes_on_the_results": {"notes": ["The least direct gap is only 0.76 eV in r²SCAN, whose gaps are usually too narrow, so the electronic permittivity and the figures that follow from it may be too large. In our tests r²SCAN's ε∞ was 7% above measurement in GaAs, but 29% in Cu₂O, whose band edge has d states.", "Of the 6.88 that the ions add to the mean permittivity, 1.26 comes from the vibration at 82 cm⁻¹ (kinetic energy 35% S, 30% Mg, 24% Hg and 10% Se), 0.70 from that at 114 cm⁻¹ (48% Hg, 31% Se and 11% Mg) and 0.56 from that at 151 cm⁻¹ (69% Se, 12% Hg and 10% Mg). The lowest vibration that adds 0.1 or more is at 41 cm⁻¹ (78% Hg and 10% Se), and adds 0.51. The polar vibrations' mean frequency, weighted by what each adds and taken over inverse squares, is 77 cm⁻¹. That leaves out those under 41 cm⁻¹, which together add only 0.06.", "The lowest optical vibration's kinetic energy is 83% Hg and 16% Se, and the highest one's 52% Mg and 47% S."]}, "run_times": {"this_property": ["r²SCAN+rVV10 finite-difference Γ-point phonons with their ground state (12 atoms, 120 k-points): 11 s on one H100 GPU.", "r²SCAN DFPT permittivity and Born charges with their ground state (12 atoms, 120 k-points, further k-points of its own for the field's response): 6 s on one H100 GPU.", "Together these used 18 s of an H100."]}}